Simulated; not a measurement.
{"formula": "KTlHgCl4", "space_group": "P2_1/m", "property": "relaxed structure and formation energy", "method": {"name": "r²SCAN+rVV10", "program": "our DFT code"}, "notes": ["A learned potential took the relaxation's first steps, and DFT finished it. No distortion of lower symmetry was looked for, except any that an order of spins or orbitals brings, so the crystal may be unstable against one.", "The values with spin–orbit coupling rest on a further run, with no atom moved. All the others leave it out. In our tests on six compounds, our DFT code and VASP differed by 0.01 eV per atom on average in the coupling's effect on the formation energy.", "The hull is built from a list of measured and predicted phases of these elements, in the same method. Most of those were relaxed by a learned potential and then loosely by DFT, which in a few left the potential's cell as it was.", "Without spin–orbit coupling, which lowers free atoms of Tl, Pb, Bi and Po, the cohesive energy is too high.", "A label such as Cl1 counts that element's sites, in the structure's order.", "The formation energy is relative to bcc K, hcp Tl, solid Hg and Cl₂ molecules.", "Our list of phases has no other structure of this formula, so none was compared.", "Without spin–orbit coupling, the gap in r²SCAN+rVV10 of a halide of Tl or Pb is typically about 10% too narrow."], "values": {"formation_energy_eV_per_atom": -1.339, "energy_above_hull_meV_per_atom": 50, "cohesive_energy_eV_per_atom": 2.66, "band_gap_eV": 3.2, "gap_is_direct": false, "least_direct_gap_eV": 3.29, "density_g_per_cm3": 4.68, "volume_Å3_per_atom": 29.72, "magnetic_order": "none", "formation_energy_with_spin_orbit_eV_per_atom": -1.312, "band_gap_with_spin_orbit_eV": 3.16, "least_direct_gap_with_spin_orbit_eV": 3.25, "dimensions_of_bonding": 3, "is_polar": false, "nearest_neighbours_Å": {"Hg–Cl": 2.46, "Tl–Cl": 3.13, "K–Cl": 3.16}, "neighbours": {"K": "8 Cl (2 at 3.16, 4 at 3.17 and 2 at 3.81 Å) and 1 Hg at 3.69 Å", "Tl": "8 Cl (6 at 3.13 to 3.29 and 2 at 3.72 Å)", "Hg": "4 Cl (1 at 2.46, 1 at 2.49 and 2 at 2.54 Å) [HgCl₄ tetrahedron, angles 92 to 115°]", "Cl1": "1 Hg at 2.49 Å, 1 Tl at 3.13 Å and 3 K (1 at 3.16 and 2 at 3.81 Å)", "Cl2": "1 Hg at 2.46 Å, 3 Tl (1 at 3.13 and 2 at 3.72 Å) and 1 K at 3.16 Å", "Cl3": "1 Hg at 2.54 Å, 2 K at 3.17 Å and 2 Tl at 3.22 and 3.29 Å"}, "shortest_distances_of_other_pairs_Å": {"Tl–Hg": 3.91}, "lowest_mixture_of_other_formulas": [{"formula": "KHgCl3", "space_group": "Pnma", "share_of_atoms": 0.476, "formation_energy_eV_per_atom": -1.458, "structure_is_by_analogy": true}, {"formula": "Tl4HgCl6", "space_group": "P4/mnc", "share_of_atoms": 0.393, "formation_energy_eV_per_atom": -1.131, "structure_is_by_analogy": true}, {"formula": "K4HgCl6", "space_group": "R-3c", "share_of_atoms": 0.131, "formation_energy_eV_per_atom": -1.914, "structure_is_by_analogy": true}], "energy_above_that_mixture_meV_per_atom": 50}, "structure": {"cell": {"a": 7.294, "b": 6.996, "c": 8.583, "beta": 108.2}, "sites": [["K", "2e", 0.2238, 0.25, 0.061], ["Tl", "2e", 0.2446, 0.25, 0.5588], ["Hg", "2e", 0.7571, 0.25, 0.1989], ["Cl", "2e", 0.5612, 0.25, 0.9031], ["Cl", "2e", 0.5707, 0.25, 0.3929], ["Cl", "4f", -0.0106, 0.011, 0.7483]], "relaxed_in": "r²SCAN+rVV10", "before_relaxation": {"source": "a calculated one from the Alexandria database", "space_group": "P2_1/m", "cell": {"a": 7.558, "b": 7.477, "c": 8.757, "beta": 107.69}, "sites": [["K", "2e", 0.2079, 0.25, 0.0568], ["Tl", "2e", 0.2433, 0.25, 0.5604], ["Hg", "2e", 0.7438, 0.25, 0.1922], ["Cl", "2e", 0.5436, 0.25, 0.9037], ["Cl", "2e", 0.5478, 0.25, 0.3763], ["Cl", "4f", 0.0118, 0.0014, 0.7503]]}}, "notes_on_the_results": {"notes": ["Through its 8 Cl, Tl shares edges with 4 Tl and 3 Hg, and corners with 2 Tl and 2 Hg. Through its 4 Cl, Hg shares edges with 3 Tl, and corners with 2 Tl. That count leaves out K.", "No moments survive from a start with parallel spins.", "The band gap is indirect, from a point near k = (0, 0.36, 0.5) to the zone-boundary point k = (0, 0, 0.5). The least direct gap lies at the zone-boundary point k = (0, 0, 0.5). Here k is in the reciprocal axes of the conventional cell."], "on_the_method": {"known_error": "On compounds with a large volume per atom in our tests, it missed measured formation enthalpies by 0.06 eV per atom and volumes by 1.7% on average. Its competing phases and elements may have used any of our builds. Put on one zero, their energies agreed within 0.13 meV per atom in nine of ten, but about one magnetic run in fifty ended in another state."}}, "run_times": {"relaxation_and_ground_state": ["The learned potential PET-MAD, first guess at the structure, which DFT may not use (14 atoms): 16 s on 4 vCPUs (AMD EPYC).", "Our DFT code, r²SCAN+rVV10 single point, 2 runs (14 atoms): 7 s (16 k-points) and 11 s (24 k-points, spin-polarised) on 4 vCPUs (AMD EPYC).", "Our DFT code, r²SCAN+rVV10 relaxation, 2 runs (14 atoms): 10 s (96 k-points, 2 steps) and 15 s (24 k-points, 8 steps) on 16 vCPUs (Intel Xeon).", "Our DFT code, r²SCAN+rVV10 single point with band energies, 2 runs (14 atoms, 24 k-points): 5 s (bands at 19 k-points) and 16 s (bands at 77 k-points) on 16 vCPUs (Intel Xeon).", "Our DFT code, r²SCAN+rVV10 single point with band energies (14 atoms, 24 k-points, bands at 8 k-points): 8 s on 4 vCPUs (AMD EPYC).", "Our DFT code, r²SCAN+rVV10+SOC single point with band energies (14 atoms, 16 k-points, bands at 14 k-points): 31 s on 16 vCPUs (AMD EPYC).", "Together these used 23 vCPU-minutes."]}}